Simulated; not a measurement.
{"formula": "YPt5Al2", "space_group": "I4/mmm", "property": "plasma frequency and Fermi velocity", "method": {"name": "r²SCAN", "program": "The DFT code and BoltzTraP2 26.3.1", "known_error": "In our tests on 28 metals, its plasma frequencies missed the measured ones by 13% in the median and were mostly too high, most of all in the magnets Fe and FeSn, at 1.7 and 2.6 times the measured."}, "notes": ["BoltzTraP2 interpolated the bands from 161 irreducible k-points. The sums over the Fermi surface are at 300 K, without spin–orbit coupling. The plasma frequency is Drude's, unscreened. All electrons are taken to have one mean free path λ, which isn't calculated. Correlations that make electrons heavier are left out."], "structure": {"cell": {"a": 4.095, "c": 15.064}, "sites": [["Y", "2a", 0, 0, 0], ["Pt", "2b", 0, 0, 0.5], ["Pt", "8g", 0, 0.5, 0.1442], ["Al", "4e", 0, 0, 0.2521]], "relaxed_in": "r²SCAN", "starting_structure": "a calculated one from the Materials Cloud three-dimensional crystals database, as copied in the data set Massive Atomic Diversity"}, "values": {"plasma_frequency_eV": 4.18, "rms_fermi_velocity_1e5_m_per_s": 7.35, "resistivity_times_mean_free_path_1e-16_ohm_m2": 23.2, "lowest_plasma_frequency_eV": 4.13, "highest_plasma_frequency_eV": 4.27, "resistivity_times_mean_free_path_along_best_axis_1e-16_ohm_m2": 21.9, "resistivity_times_mean_free_path_along_worst_axis_1e-16_ohm_m2": 23.9}, "ground_state": {"method": "r²SCAN", "program": "dft", "energy_above_hull_meV_per_atom": 0, "magnetic_order": "none"}, "notes_on_the_results": {"notes": ["The plasma frequency is 4.13 eV in the ab plane and 4.27 along c, with a root mean square of 4.18.", "The resistivity times λ is 23.9 × 10⁻¹⁶ Ω m² in the ab plane and 21.9 along c, with a harmonic mean of 23.2."]}, "run_times": {"this_property": ["r²SCAN single point with band energies, 2 runs (8 atoms, 400 k-points): 10 s (bands at 65 k-points) and 11 s (bands at 161 k-points) on 4 vCPUs (AMD EPYC).", "r²SCAN single point with band energies (8 atoms, 400 k-points, bands at 320 k-points): 10 s on 16 vCPUs (Intel Xeon).", "BoltzTraP2, band interpolation and Boltzmann transport, 2 runs (8 atoms, 5 bands): 11 s (161 irreducible k-points) and 13 s (65 irreducible k-points) on 4 vCPUs (AMD EPYC).", "Together these used 5.7 vCPU-minutes."]}}